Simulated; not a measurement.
{"formula": "La2CoIr3Ge4", "space_group": "P-4m2", "property": "plasma frequency and Fermi velocity", "method": {"name": "r²SCAN", "program": "The DFT code and BoltzTraP2 26.3.1", "known_error": "In our tests on 28 metals, its plasma frequencies missed the measured ones by 13% in the median and were mostly too high, most of all in the magnets Fe and FeSn, at 1.7 and 2.6 times the measured."}, "notes": ["BoltzTraP2 interpolated the bands from 924 irreducible k-points. The sums over the Fermi surface are at 300 K, without spin–orbit coupling. The plasma frequency is Drude's, unscreened. All electrons are taken to have one mean free path λ, which isn't calculated. Correlations that make electrons heavier are left out.", "These are the figures of the magnetic order that is given, and can change much with that order.", "The remaining notes are on the crystal's structure and ground state.", "r²SCAN puts the magnetic metals Cr, Fe and Co too low in energy beside many of their compounds, so one that has been made can seem unstable, most of all where that element is among its competing phases.", "r²SCAN can give a metal moments that are too large, or that the real one lacks, and can choose the wrong order."], "values": {"plasma_frequency_eV": 2.76, "rms_fermi_velocity_1e5_m_per_s": 3.22, "resistivity_times_mean_free_path_1e-16_ohm_m2": 23.6, "lowest_plasma_frequency_eV": 1.48, "highest_plasma_frequency_eV": 3.21, "resistivity_times_mean_free_path_along_best_axis_1e-16_ohm_m2": 18.3, "resistivity_times_mean_free_path_along_worst_axis_1e-16_ohm_m2": 56.8}, "structure": {"cell": {"a": 4.328, "c": 9.879}, "sites": [["La", "2g", 0, 0.5, 0.2489], ["Co", "1a", 0, 0, 0], ["Ir", "1b", 0.5, 0.5, 0], ["Ir", "2g", 0, 0.5, 0.6269], ["Ge", "1c", 0.5, 0.5, 0.5], ["Ge", "1d", 0, 0, 0.5], ["Ge", "2g", 0, 0.5, 0.8786]], "relaxed_in": "r²SCAN", "starting_structure": "a calculated one from the Alexandria database"}, "ground_state": {"method": "r²SCAN", "program": "dft", "energy_above_hull_meV_per_atom": 35, "magnetic_order": "antiferromagnetic"}, "notes_on_the_results": {"notes": ["The plasma frequency is 3.21 eV in the ab plane and 1.48 along c, with a root mean square of 2.76. On their own k-mesh, these sums have 0.52 states per eV and atom at the Fermi level.", "The resistivity times λ is 18.3 × 10⁻¹⁶ Ω m² in the ab plane and 56.8 along c, with a harmonic mean of 23.6."]}, "run_times": {"this_property": ["r²SCAN single point with band energies, 11 runs (20 atoms, 256 k-points, spin-polarised): from 58 s (bands at 30 k-points) to 5.2 min (bands at 320 k-points) on 16 vCPUs, summing to 37 min.", "BoltzTraP2, band interpolation and Boltzmann transport, 5 runs (20 atoms, 20 bands): from 5 s (160 irreducible k-points) to 11 s (924 irreducible k-points) on 4 vCPUs (AMD EPYC), summing to 34 s.", "Together these used 10 vCPU-hours."]}}